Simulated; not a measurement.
{"formula": "La4Ni3Pd", "space_group": "Pmm2", "property": "plasma frequency and Fermi velocity", "method": {"name": "r²SCAN", "program": "The DFT code and BoltzTraP2 26.3.1", "known_error": "In our tests on 28 metals, its plasma frequencies missed the measured ones by 13% in the median and were mostly too high, most of all in the magnets Fe and FeSn, at 1.7 and 2.6 times the measured."}, "notes": ["BoltzTraP2 interpolated the bands from 504 irreducible k-points. The sums over the Fermi surface are at 300 K, without spin–orbit coupling. The plasma frequency is Drude's, unscreened. All electrons are taken to have one mean free path λ, which isn't calculated. Correlations that make electrons heavier are left out."], "structure": {"cell": {"a": 3.894, "b": 4.492, "c": 10.72}, "sites": [["La", "1a", 0, 0, 0], ["La", "1b", 0, 0.5, 0.279], ["La", "1c", 0.5, 0, 0.4968], ["La", "1d", 0.5, 0.5, 0.7585], ["Ni", "1a", 0, 0, 0.7033], ["Ni", "1b", 0, 0.5, 0.5586], ["Ni", "1c", 0.5, 0, 0.2202], ["Pd", "1d", 0.5, 0.5, 0.0544]], "relaxed_in": "r²SCAN", "starting_structure": "a calculated one from the Alexandria database"}, "values": {"plasma_frequency_eV": 4.12, "rms_fermi_velocity_1e5_m_per_s": 4.55, "resistivity_times_mean_free_path_1e-16_ohm_m2": 13.9, "lowest_plasma_frequency_eV": 3.23, "highest_plasma_frequency_eV": 4.7, "resistivity_times_mean_free_path_along_best_axis_1e-16_ohm_m2": 10.7, "resistivity_times_mean_free_path_along_worst_axis_1e-16_ohm_m2": 20.5}, "ground_state": {"method": "r²SCAN", "program": "dft", "energy_above_hull_meV_per_atom": 11, "magnetic_order": "none"}, "notes_on_the_results": {"notes": ["The plasma frequency is 4.70 eV along b, 4.29 along a and 3.23 along c, with a root mean square of 4.12. On their own k-mesh, these sums have 0.74 states per eV and atom at the Fermi level.", "The resistivity times λ is 10.7 × 10⁻¹⁶ Ω m² along b, 13.6 along a and 20.5 along c, with a harmonic mean of 13.9."]}, "run_times": {"this_property": ["r²SCAN single point with band energies (8 atoms, 240 k-points, bands at 90 k-points): 49 s on 4 vCPUs (AMD EPYC).", "r²SCAN single point with band energies, 4 runs (8 atoms, 240 k-points): from 18 s (bands at 195 k-points) to 42 s (bands at 320 k-points) on 16 vCPUs (AMD EPYC), summing to 1.9 min.", "BoltzTraP2, band interpolation and Boltzmann transport, 3 runs (8 atoms, 6 bands): from 5 s (90 irreducible k-points) to 6 s (504 irreducible k-points) on 4 vCPUs (AMD EPYC), summing to 16 s.", "Together these used 34 vCPU-minutes."]}}